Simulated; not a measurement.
{"series": "A vacancy of O in the middle of the oxide, for monoclinic HfO₂ between electrodes, by the electrode", "what_changes": "the electrode", "about": "These values are gathered from the members' own records, and the series may have further members that aren't given here. A pair of members is compared in the methods that have both. The methods disagree on it if two put it in opposite orders, each by more than any stated margin, and it's otherwise too close to tell if one is within that margin. Signs are counted likewise. A percentage is null where the mean size is within the margin. Agreement between methods doesn't show that they're right.", "quantities": [{"quantity": "the formation energy at the electrode's Fermi level, with atoms from their elements, in eV", "methods_and_checks": ["Plane-wave PAW DFT, with waves that fade out about a cutoff of 510 eV and end at 561, a shifted 2×2×1 k-mesh and 0.2 eV of Gaussian smearing, extrapolated to none. The meta-GGA r²SCAN relaxed all the atoms, and so did the screened hybrid HSE06 for a defect that was put over 3.5 Å into the oxide. The other values, with the meta-GGA LAK's and the GGA PBEsol's, are single points on r²SCAN's structures. Each functional's last run had a search for lower electronic states, and a free spin unless a note says otherwise. A hybrid gives the oxide the widest gap of these, and is the least suited to the metal. Against 10 measured barriers for electrons, in stacks with stoichiometric interfaces, HSE06 was 1.34 eV off on average (42% of their size), mostly too low. That failed our check, as it did no better between like cases than predicting no change. Against 8 measured barriers for electrons, in stacks with oxidised interfaces, HSE06 was 0.80 eV off on average (25% of their size), mostly too low. That failed our check, as it did no better between like cases than predicting no change. A defect's shift of the barrier had the measured sign in 9 of 9 cases in HSE06, as a median over sites, though 7 of those medians were under 0.1 eV. No formation energy or size of a shift was checked. The members also differ in their sites' own bonding. Each stack has its own density, of 6 to 11 × 10¹³ defects per cm², and no energy is corrected to a lone defect."], "members": [{"member": "Mo(110) with 5.6 more O per nm², on the oxide's (010) face, 9.9 Å from the electrode's outer plane at interface 2, in the monoclinic HfO₂, where O165 had three Hf", "note": "Its charge state is 0 in HSE06 and LAK and +1 in r²SCAN. In HSE06 charge +1 is only 0.02 eV higher, and may well be the lower for a lone defect. In LAK charge +1 is only 0.05 eV higher, and may well be the lower for a lone defect. In r²SCAN charge 0 is as low, within 0.01 eV.", "HSE06": 6.58, "LAK": 6.77, "r²SCAN": 6.86}, {"member": "Mo(110), on the oxide's (010) face, 9.6 Å from the electrode's outer plane at interface 2, in the monoclinic HfO₂, where O166 had three Hf", "note": "Its charge state is 0 in HSE06, LAK and r²SCAN. In r²SCAN charge +1 is only 0.09 eV higher.", "HSE06": 6.57, "LAK": 6.78, "r²SCAN": 6.85}, {"member": "Pt(111), on the oxide's (010) face, 9.7 Å from the electrode's outer plane at interface 2, in the monoclinic HfO₂, where O171 had three Hf", "note": "Its charge state is +2 in HSE06, LAK and r²SCAN. In HSE06 and r²SCAN the bonding also changed over 5 Å from the defect (Hf234–O241 and O218–Hf234), which is particular to this model, and the bands' shifts include that dipole. Atoms there moved by up to 0.8 Å, so in another cell the energy could differ by half an eV or more. By a continuum model that is good to about a factor of two, with a charge of +2 its periodic copies raise the formation energy by roughly 0.3 eV, against a lone defect's between the same electrodes. With a free spin HSE06 makes a false magnet of this electrode (0.34 μB on its average atom), which its values here include. With a free spin LAK makes a false magnet of this electrode (0.29 μB on its average atom), which its values here include. In HSE06 and LAK the spins of far atoms differ from the clean stack's, which adds noise to that energy.", "HSE06": 5.2, "LAK": 5.42, "r²SCAN": 5.48}, {"member": "TaC(001), on the oxide's (001) face, 9.0 Å from the electrode's outer plane at interface 1, in the monoclinic HfO₂, where O214 had three Hf", "note": "Its charge state is 0 in HSE06, LAK and r²SCAN. The electrode has drawn O outwards, so that the oxide's outer layers are rebuilt and have O vacancies of their own. ", "HSE06": 6.46, "LAK": 6.68, "r²SCAN": 6.74}, {"member": "TaN(001), on the oxide's (001) face, 8.9 Å from the electrode's outer plane at interface 2, in the monoclinic HfO₂, where O229 had three Hf", "note": "Its charge state is 0 in HSE06, LAK and r²SCAN. The clean oxide has filled states of its own in its gap, 0.5 eV under the Fermi level in r²SCAN. The electrode has drawn O outwards, so that the oxide's outer layers are rebuilt and have O vacancies of their own. ", "HSE06": 6.49, "LAK": 6.67, "r²SCAN": 6.76}, {"member": "TiN(001) with 3.7 more O per nm², on the oxide's (010) face, 9.2 Å from the electrode's outer plane at interface 2, in the monoclinic HfO₂, where O221 had three Hf", "note": "Its charge state is +2 in HSE06 and r²SCAN and +1 in LAK. In HSE06 and r²SCAN the bonding also changed over 5 Å from the defect (11 bonds), which is particular to this model, and the bands' shifts include that dipole. In HSE06 charge +1 is only 0.08 eV higher. In LAK charge +2 is only 0.16 eV higher, and may well be the lower for a lone defect. By a continuum model that is good to about a factor of two, with a charge of +2 its periodic copies raise the formation energy by roughly 0.3 eV, against a lone defect's between the same electrodes. ", "HSE06": 6.16, "LAK": 6.26, "r²SCAN": 6.11}, {"member": "TiN(001) with 7.5 more O per nm², on the oxide's (010) face, 9.2 Å from the electrode's outer plane at interface 2, in the monoclinic HfO₂, where O224 had three Hf", "note": "Its charge state is +1 in HSE06, LAK and r²SCAN. In HSE06 charge +2 is only 0.19 eV higher, and may well be the lower for a lone defect. In LAK charge +2 is only 0.23 eV higher, and may well be the lower for a lone defect. In r²SCAN charge +2 is only 0.07 eV higher, and may well be the lower for a lone defect.", "HSE06": 6.0, "LAK": 6.22, "r²SCAN": 6.2}, {"member": "TiN(001), on the oxide's (010) face, 9.9 Å from the electrode's outer plane at interface 2, in the monoclinic HfO₂, where O212 had three Hf", "note": "Its charge state is 0 in HSE06, LAK and r²SCAN. The clean oxide has filled states of its own in its gap, 0.6 eV under the Fermi level in r²SCAN. The electrode has drawn O outwards, so that the oxide's outer layers are rebuilt and have O vacancies of their own. ", "HSE06": 6.52, "LAK": 6.7, "r²SCAN": 6.8}, {"member": "TiN(111), on the oxide's (001) face, 8.4 Å from the electrode's outer plane at interface 1, in the monoclinic HfO₂, where O240 had three Hf", "note": "Its charge state is 0 in LAK and r²SCAN.", "LAK": 6.67, "r²SCAN": 6.77}, {"member": "Ti₃AlC(001), on the oxide's (001) face, 8.7 Å from the electrode's outer plane at interface 1, in the monoclinic HfO₂, where O180 had three Hf", "note": "Its charge state is 0 in HSE06, LAK and r²SCAN. With a free spin HSE06 makes a false magnet of this electrode (0.12 μB on its average atom), which its values here include. In HSE06 and LAK the spins of far atoms differ from the clean stack's, which adds noise to that energy.", "HSE06": 6.58, "LAK": 6.78, "r²SCAN": 6.86}, {"member": "W(110) with 5.6 more O per nm², on the oxide's (010) face, 9.1 Å from the electrode's outer plane at interface 2, in the monoclinic HfO₂, where O178 had three Hf", "note": "Its charge state is +1 in HSE06, LAK and r²SCAN. In HSE06 charge 0 is only 0.07 eV higher. In LAK charge 0 is as low, within 0.01 eV. In r²SCAN charge 0 is only 0.06 eV higher.", "HSE06": 6.5, "LAK": 6.76, "r²SCAN": 6.79}, {"member": "W(110), on the oxide's (010) face, 8.8 Å from the electrode's outer plane at interface 2, in the monoclinic HfO₂, where O178 had three Hf", "note": "Its charge state is +1 in HSE06 and r²SCAN and 0 in LAK. In HSE06 charge 0 is only 0.08 eV higher. In LAK charge +1 is only 0.01 eV higher, and may well be the lower for a lone defect. In r²SCAN charge 0 is only 0.02 eV higher.", "HSE06": 6.46, "LAK": 6.73, "r²SCAN": 6.8}], "agreement": {"margin": 0.05, "all methods": {"on_each_member's_sign": {"agree": 12, "disagree": 0}, "on_each_pair's_order": {"agree": 40, "disagree": 1, "too_close_to_tell": 25}}, "r²SCAN against LAK": {"on_each_member's_sign": {"agree": 12, "disagree": 0}, "on_each_pair's_order": {"agree": 40, "disagree": 0, "too_close_to_tell": 26}, "mean_difference": 0.0483, "mean_absolute_difference_as_percent_of_the_mean_size": 1.2, "mean_absolute_difference_in_changes_between_members_as_percent_of_their_mean_size": 18.4}, "HSE06 against LAK": {"on_each_member's_sign": {"agree": 11, "disagree": 0}, "on_each_pair's_order": {"agree": 34, "disagree": 0, "too_close_to_tell": 21}, "mean_difference": -0.205, "mean_absolute_difference_as_percent_of_the_mean_size": 3.1, "mean_absolute_difference_in_changes_between_members_as_percent_of_their_mean_size": 12.7}}}, {"quantity": "the energy of moving that O atom to a place between the electrode's inner atoms, in eV", "methods_and_checks": ["Plane-wave PAW DFT, with waves that fade out about a cutoff of 510 eV and end at 561, a shifted 2×2×1 k-mesh and 0.2 eV of Gaussian smearing, extrapolated to none. The meta-GGA r²SCAN relaxed all the atoms, and so did the screened hybrid HSE06 for a defect that was put over 3.5 Å into the oxide. The other values, with the meta-GGA LAK's and the GGA PBEsol's, are single points on r²SCAN's structures. Each functional's last run had a search for lower electronic states, and a free spin unless a note says otherwise. A hybrid gives the oxide the widest gap of these, and is the least suited to the metal. Against 10 measured barriers for electrons, in stacks with stoichiometric interfaces, HSE06 was 1.34 eV off on average (42% of their size), mostly too low. That failed our check, as it did no better between like cases than predicting no change. Against 8 measured barriers for electrons, in stacks with oxidised interfaces, HSE06 was 0.80 eV off on average (25% of their size), mostly too low. That failed our check, as it did no better between like cases than predicting no change. A defect's shift of the barrier had the measured sign in 9 of 9 cases in HSE06, as a median over sites, though 7 of those medians were under 0.1 eV. No formation energy or size of a shift was checked. The members also differ in their sites' own bonding. Each stack has its own density, of 6 to 11 × 10¹³ defects per cm², and no energy is corrected to a lone defect."], "members": [{"member": "Mo(110) with 5.6 more O per nm², on the oxide's (010) face, 9.9 Å from the electrode's outer plane at interface 2, in the monoclinic HfO₂, where O165 had three Hf", "note": "Its charge state is 0 in HSE06 and LAK and +1 in r²SCAN. In HSE06 charge +1 is only 0.02 eV higher, and may well be the lower for a lone defect. In LAK charge +1 is only 0.05 eV higher, and may well be the lower for a lone defect. In r²SCAN charge 0 is as low, within 0.01 eV.", "HSE06": 6.08, "LAK": 6.11, "r²SCAN": 6.01}, {"member": "Mo(110), on the oxide's (010) face, 9.6 Å from the electrode's outer plane at interface 2, in the monoclinic HfO₂, where O166 had three Hf", "note": "Its charge state is 0 in HSE06, LAK and r²SCAN. In r²SCAN charge +1 is only 0.09 eV higher.", "HSE06": 6.09, "LAK": 6.17, "r²SCAN": 6.08}, {"member": "Pt(111), on the oxide's (010) face, 9.7 Å from the electrode's outer plane at interface 2, in the monoclinic HfO₂, where O171 had three Hf", "note": "Its charge state is +2 in HSE06, LAK and r²SCAN. In HSE06 and r²SCAN the bonding also changed over 5 Å from the defect (Hf234–O241 and O218–Hf234), which is particular to this model, and the bands' shifts include that dipole. Atoms there moved by up to 0.8 Å, so in another cell the energy could differ by half an eV or more. By a continuum model that is good to about a factor of two, with a charge of +2 its periodic copies raise the formation energy by roughly 0.3 eV, against a lone defect's between the same electrodes. With a free spin HSE06 makes a false magnet of this electrode (0.34 μB on its average atom), which its values here include. With a free spin LAK makes a false magnet of this electrode (0.29 μB on its average atom), which its values here include. In HSE06 and LAK the spins of far atoms differ from the clean stack's, which adds noise to that energy.", "HSE06": 6.36, "LAK": 6.69, "r²SCAN": 6.57}, {"member": "TaC(001), on the oxide's (001) face, 9.0 Å from the electrode's outer plane at interface 1, in the monoclinic HfO₂, where O214 had three Hf", "note": "Its charge state is 0 in HSE06, LAK and r²SCAN. The electrode has drawn O outwards, so that the oxide's outer layers are rebuilt and have O vacancies of their own. ", "HSE06": 7.94, "LAK": 8.35, "r²SCAN": 7.95}, {"member": "TaN(001), on the oxide's (001) face, 8.9 Å from the electrode's outer plane at interface 2, in the monoclinic HfO₂, where O229 had three Hf", "note": "Its charge state is 0 in HSE06, LAK and r²SCAN. The clean oxide has filled states of its own in its gap, 0.5 eV under the Fermi level in r²SCAN. The electrode has drawn O outwards, so that the oxide's outer layers are rebuilt and have O vacancies of their own. ", "HSE06": 4.43, "LAK": 4.53, "r²SCAN": 4.46}, {"member": "Ti₃AlC(001), on the oxide's (001) face, 8.7 Å from the electrode's outer plane at interface 1, in the monoclinic HfO₂, where O180 had three Hf", "note": "Its charge state is 0 in HSE06, LAK and r²SCAN. With a free spin HSE06 makes a false magnet of this electrode (0.12 μB on its average atom), which its values here include. In HSE06 and LAK the spins of far atoms differ from the clean stack's, which adds noise to that energy.", "HSE06": 2.59, "LAK": 2.94, "r²SCAN": 2.69}, {"member": "W(110) with 5.6 more O per nm², on the oxide's (010) face, 9.1 Å from the electrode's outer plane at interface 2, in the monoclinic HfO₂, where O178 had three Hf", "note": "Its charge state is +1 in HSE06, LAK and r²SCAN. In HSE06 charge 0 is only 0.07 eV higher. In LAK charge 0 is as low, within 0.01 eV. In r²SCAN charge 0 is only 0.06 eV higher.", "HSE06": 7.05, "LAK": 7.41, "r²SCAN": 6.95}, {"member": "W(110), on the oxide's (010) face, 8.8 Å from the electrode's outer plane at interface 2, in the monoclinic HfO₂, where O178 had three Hf", "note": "Its charge state is +1 in HSE06 and r²SCAN and 0 in LAK. In HSE06 charge 0 is only 0.08 eV higher. In LAK charge +1 is only 0.01 eV higher, and may well be the lower for a lone defect. In r²SCAN charge 0 is only 0.02 eV higher.", "HSE06": 7.11, "LAK": 7.52, "r²SCAN": 7.09}], "agreement": {"margin": 0.05, "all methods": {"on_each_member's_sign": {"agree": 8, "disagree": 0}, "on_each_pair's_order": {"agree": 27, "disagree": 0, "too_close_to_tell": 1}}, "LAK against HSE06": {"on_each_member's_sign": {"agree": 8, "disagree": 0}, "on_each_pair's_order": {"agree": 27, "disagree": 0, "too_close_to_tell": 1}, "mean_difference": 0.259, "mean_absolute_difference_as_percent_of_the_mean_size": 4.3, "mean_absolute_difference_in_changes_between_members_as_percent_of_their_mean_size": 9.5}, "r²SCAN against HSE06": {"on_each_member's_sign": {"agree": 8, "disagree": 0}, "on_each_pair's_order": {"agree": 27, "disagree": 0, "too_close_to_tell": 1}, "mean_difference": 0.0187, "mean_absolute_difference_as_percent_of_the_mean_size": 1.2, "mean_absolute_difference_in_changes_between_members_as_percent_of_their_mean_size": 5.9}}}, {"quantity": "the energy of moving that O atom to a place in a vacancy of C that the electrode already has, in eV", "methods_and_checks": ["Plane-wave PAW DFT, with waves that fade out about a cutoff of 510 eV and end at 561, a shifted 2×2×1 k-mesh and 0.2 eV of Gaussian smearing, extrapolated to none. The meta-GGA r²SCAN relaxed all the atoms, and so did the screened hybrid HSE06 for a defect that was put over 3.5 Å into the oxide. The other values, with the meta-GGA LAK's and the GGA PBEsol's, are single points on r²SCAN's structures. Each functional's last run had a search for lower electronic states, and a free spin unless a note says otherwise. A hybrid gives the oxide the widest gap of these, and is the least suited to the metal. Against 10 measured barriers for electrons, in stacks with stoichiometric interfaces, HSE06 was 1.34 eV off on average (42% of their size), mostly too low. That failed our check, as it did no better between like cases than predicting no change. Against 8 measured barriers for electrons, in stacks with oxidised interfaces, HSE06 was 0.80 eV off on average (25% of their size), mostly too low. That failed our check, as it did no better between like cases than predicting no change. A defect's shift of the barrier had the measured sign in 9 of 9 cases in HSE06, as a median over sites, though 7 of those medians were under 0.1 eV. No formation energy or size of a shift was checked. The members also differ in their sites' own bonding. Each stack has its own density, of 6 to 11 × 10¹³ defects per cm², and no energy is corrected to a lone defect."], "members": [{"member": "TaC(001), on the oxide's (001) face, 9.0 Å from the electrode's outer plane at interface 1, in the monoclinic HfO₂, where O214 had three Hf", "note": "Its charge state is 0 in HSE06, LAK and r²SCAN. The electrode has drawn O outwards, so that the oxide's outer layers are rebuilt and have O vacancies of their own. ", "HSE06": 4.17, "LAK": 4.02, "r²SCAN": 3.91}, {"member": "Ti₃AlC(001), on the oxide's (001) face, 8.7 Å from the electrode's outer plane at interface 1, in the monoclinic HfO₂, where O180 had three Hf", "note": "Its charge state is 0 in HSE06, LAK and r²SCAN. With a free spin HSE06 makes a false magnet of this electrode (0.12 μB on its average atom), which its values here include. In HSE06 and LAK the spins of far atoms differ from the clean stack's, which adds noise to that energy.", "HSE06": 1.32, "LAK": 1.62, "r²SCAN": 1.23}], "agreement": {"margin": 0.05, "all methods": {"on_each_member's_sign": {"agree": 2, "disagree": 0}, "on_each_pair's_order": {"agree": 1, "disagree": 0}}, "LAK against HSE06": {"on_each_member's_sign": {"agree": 2, "disagree": 0}, "on_each_pair's_order": {"agree": 1, "disagree": 0}, "mean_difference": 0.075, "mean_absolute_difference_as_percent_of_the_mean_size": 8.2, "mean_absolute_difference_in_changes_between_members_as_percent_of_their_mean_size": 15.8}, "r²SCAN against HSE06": {"on_each_member's_sign": {"agree": 2, "disagree": 0}, "on_each_pair's_order": {"agree": 1, "disagree": 0}, "mean_difference": -0.175, "mean_absolute_difference_as_percent_of_the_mean_size": 6.4, "mean_absolute_difference_in_changes_between_members_as_percent_of_their_mean_size": 6.0}}}, {"quantity": "the energy of moving that O atom to a place in a vacancy of N that the electrode already has, in eV", "methods_and_checks": ["Plane-wave PAW DFT, with waves that fade out about a cutoff of 510 eV and end at 561, a shifted 2×2×1 k-mesh and 0.2 eV of Gaussian smearing, extrapolated to none. The meta-GGA r²SCAN relaxed all the atoms, and so did the screened hybrid HSE06 for a defect that was put over 3.5 Å into the oxide. The other values, with the meta-GGA LAK's and the GGA PBEsol's, are single points on r²SCAN's structures. Each functional's last run had a search for lower electronic states, and a free spin unless a note says otherwise. A hybrid gives the oxide the widest gap of these, and is the least suited to the metal. Against 10 measured barriers for electrons, in stacks with stoichiometric interfaces, HSE06 was 1.34 eV off on average (42% of their size), mostly too low. That failed our check, as it did no better between like cases than predicting no change. Against 8 measured barriers for electrons, in stacks with oxidised interfaces, HSE06 was 0.80 eV off on average (25% of their size), mostly too low. That failed our check, as it did no better between like cases than predicting no change. A defect's shift of the barrier had the measured sign in 9 of 9 cases in HSE06, as a median over sites, though 7 of those medians were under 0.1 eV. No formation energy or size of a shift was checked. The members also differ in their sites' own bonding. Each stack has its own density, of 6 to 11 × 10¹³ defects per cm², and no energy is corrected to a lone defect."], "members": [{"member": "TaN(001), on the oxide's (001) face, 8.9 Å from the electrode's outer plane at interface 2, in the monoclinic HfO₂, where O229 had three Hf", "note": "Its charge state is 0 in HSE06, LAK and r²SCAN. The clean oxide has filled states of its own in its gap, 0.5 eV under the Fermi level in r²SCAN. The electrode has drawn O outwards, so that the oxide's outer layers are rebuilt and have O vacancies of their own. ", "HSE06": 4.02, "LAK": 4.48, "r²SCAN": 4.05}, {"member": "TiN(001) with 3.7 more O per nm², on the oxide's (010) face, 9.2 Å from the electrode's outer plane at interface 2, in the monoclinic HfO₂, where O221 had three Hf", "note": "Its charge state is +2 in HSE06 and r²SCAN and +1 in LAK. In HSE06 and r²SCAN the bonding also changed over 5 Å from the defect (11 bonds), which is particular to this model, and the bands' shifts include that dipole. In HSE06 charge +1 is only 0.08 eV higher. In LAK charge +2 is only 0.16 eV higher, and may well be the lower for a lone defect. By a continuum model that is good to about a factor of two, with a charge of +2 its periodic copies raise the formation energy by roughly 0.3 eV, against a lone defect's between the same electrodes. ", "HSE06": 2.36, "LAK": 2.08, "r²SCAN": 1.76}, {"member": "TiN(001) with 7.5 more O per nm², on the oxide's (010) face, 9.2 Å from the electrode's outer plane at interface 2, in the monoclinic HfO₂, where O224 had three Hf", "note": "Its charge state is +1 in HSE06, LAK and r²SCAN. In HSE06 charge +2 is only 0.19 eV higher, and may well be the lower for a lone defect. In LAK charge +2 is only 0.23 eV higher, and may well be the lower for a lone defect. In r²SCAN charge +2 is only 0.07 eV higher, and may well be the lower for a lone defect.", "HSE06": 1.25, "LAK": 1.04, "r²SCAN": 1.01}, {"member": "TiN(001), on the oxide's (010) face, 9.9 Å from the electrode's outer plane at interface 2, in the monoclinic HfO₂, where O212 had three Hf", "note": "Its charge state is 0 in HSE06, LAK and r²SCAN. The clean oxide has filled states of its own in its gap, 0.6 eV under the Fermi level in r²SCAN. The electrode has drawn O outwards, so that the oxide's outer layers are rebuilt and have O vacancies of their own. ", "HSE06": 2.51, "LAK": 2.26, "r²SCAN": 2.23}, {"member": "TiN(111), on the oxide's (001) face, 8.4 Å from the electrode's outer plane at interface 1, in the monoclinic HfO₂, where O240 had three Hf", "note": "Its charge state is 0 in LAK and r²SCAN.", "LAK": 1.97, "r²SCAN": 1.93}], "agreement": {"margin": 0.05, "all methods": {"on_each_member's_sign": {"agree": 5, "disagree": 0}, "on_each_pair's_order": {"agree": 9, "disagree": 1}}, "r²SCAN against LAK": {"on_each_member's_sign": {"agree": 5, "disagree": 0}, "on_each_pair's_order": {"agree": 9, "disagree": 1}, "mean_difference": -0.17, "mean_absolute_difference_as_percent_of_the_mean_size": 7.2, "mean_absolute_difference_in_changes_between_members_as_percent_of_their_mean_size": 15.2}, "HSE06 against LAK": {"on_each_member's_sign": {"agree": 4, "disagree": 0}, "on_each_pair's_order": {"agree": 6, "disagree": 0}, "mean_difference": 0.07, "mean_absolute_difference_as_percent_of_the_mean_size": 12.2, "mean_absolute_difference_in_changes_between_members_as_percent_of_their_mean_size": 21.5}}}, {"quantity": "the energy of moving that O atom to a place on an inner site of the electrode's N, which is pushed towards the interface or into it, in eV", "methods_and_checks": ["Plane-wave PAW DFT, with waves that fade out about a cutoff of 510 eV and end at 561, a shifted 2×2×1 k-mesh and 0.2 eV of Gaussian smearing, extrapolated to none. The meta-GGA r²SCAN relaxed all the atoms, and so did the screened hybrid HSE06 for a defect that was put over 3.5 Å into the oxide. The other values, with the meta-GGA LAK's and the GGA PBEsol's, are single points on r²SCAN's structures. Each functional's last run had a search for lower electronic states, and a free spin unless a note says otherwise. A hybrid gives the oxide the widest gap of these, and is the least suited to the metal. Against 10 measured barriers for electrons, in stacks with stoichiometric interfaces, HSE06 was 1.34 eV off on average (42% of their size), mostly too low. That failed our check, as it did no better between like cases than predicting no change. Against 8 measured barriers for electrons, in stacks with oxidised interfaces, HSE06 was 0.80 eV off on average (25% of their size), mostly too low. That failed our check, as it did no better between like cases than predicting no change. A defect's shift of the barrier had the measured sign in 9 of 9 cases in HSE06, as a median over sites, though 7 of those medians were under 0.1 eV. No formation energy or size of a shift was checked. The members also differ in their sites' own bonding. Each stack has its own density, of 6 to 11 × 10¹³ defects per cm², and no energy is corrected to a lone defect."], "members": [{"member": "TiN(001) with 3.7 more O per nm², on the oxide's (010) face, 9.2 Å from the electrode's outer plane at interface 2, in the monoclinic HfO₂, where O221 had three Hf", "note": "Its charge state is +2 in HSE06 and r²SCAN and +1 in LAK. In HSE06 and r²SCAN the bonding also changed over 5 Å from the defect (11 bonds), which is particular to this model, and the bands' shifts include that dipole. In HSE06 charge +1 is only 0.08 eV higher. In LAK charge +2 is only 0.16 eV higher, and may well be the lower for a lone defect. By a continuum model that is good to about a factor of two, with a charge of +2 its periodic copies raise the formation energy by roughly 0.3 eV, against a lone defect's between the same electrodes. ", "HSE06": 7.18, "LAK": 7.53, "r²SCAN": 7.03}, {"member": "TiN(001) with 7.5 more O per nm², on the oxide's (010) face, 9.2 Å from the electrode's outer plane at interface 2, in the monoclinic HfO₂, where O224 had three Hf", "note": "Its charge state is +1 in HSE06, LAK and r²SCAN. In HSE06 charge +2 is only 0.19 eV higher, and may well be the lower for a lone defect. In LAK charge +2 is only 0.23 eV higher, and may well be the lower for a lone defect. In r²SCAN charge +2 is only 0.07 eV higher, and may well be the lower for a lone defect.", "HSE06": 5.42, "LAK": 5.65, "r²SCAN": 5.5}, {"member": "TiN(001), on the oxide's (010) face, 9.9 Å from the electrode's outer plane at interface 2, in the monoclinic HfO₂, where O212 had three Hf", "note": "Its charge state is 0 in HSE06, LAK and r²SCAN. The clean oxide has filled states of its own in its gap, 0.6 eV under the Fermi level in r²SCAN. The electrode has drawn O outwards, so that the oxide's outer layers are rebuilt and have O vacancies of their own. ", "HSE06": 6.88, "LAK": 6.96, "r²SCAN": 6.89}, {"member": "TiN(111), on the oxide's (001) face, 8.4 Å from the electrode's outer plane at interface 1, in the monoclinic HfO₂, where O240 had three Hf", "note": "Its charge state is 0 in LAK and r²SCAN.", "LAK": 6.79, "r²SCAN": 6.7}], "agreement": {"margin": 0.05, "all methods": {"on_each_member's_sign": {"agree": 4, "disagree": 0}, "on_each_pair's_order": {"agree": 6, "disagree": 0}}, "r²SCAN against LAK": {"on_each_member's_sign": {"agree": 4, "disagree": 0}, "on_each_pair's_order": {"agree": 6, "disagree": 0}, "mean_difference": -0.203, "mean_absolute_difference_as_percent_of_the_mean_size": 3.0, "mean_absolute_difference_in_changes_between_members_as_percent_of_their_mean_size": 23.2}, "HSE06 against LAK": {"on_each_member's_sign": {"agree": 3, "disagree": 0}, "on_each_pair's_order": {"agree": 3, "disagree": 0}, "mean_difference": -0.22, "mean_absolute_difference_as_percent_of_the_mean_size": 3.3, "mean_absolute_difference_in_changes_between_members_as_percent_of_their_mean_size": 14.4}}}]}